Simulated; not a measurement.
{"formula": "CuP2Se6", "space_group": "C2/c", "property": "band gap", "method": {"name": "HSE06, without phonons or spin–orbit coupling", "program": "dft", "known_error": "In our tests HSE06 closed several narrow gaps, of up to 0.3 eV, and an optical one of 0.75 eV. A zero can also be false where the real crystal has a lower symmetry."}, "notes": ["The calculation keeps the crystal's symmetry, so it could miss a gap that needs orbitals or charges to order, or atoms to pair."], "structure": {"cell": {"a": 12.607, "b": 13.02, "c": 5.882, "beta": 116.31}, "sites": [["Cu", "4e", 0, 0.2102, 0.25], ["P", "8f", 0.2161, 0.416, 0.2938], ["Se", "8f", 0.0941, 0.0885, 0.5944], ["Se", "8f", 0.1294, 0.2775, 0.0926], ["Se", "8f", 0.146, 0.4307, 0.5882]], "relaxed_in": "r²SCAN+rVV10", "starting_structure": "a calculated one from the Alexandria database"}, "values": {"band_gap_eV": 0.0}, "ground_state": {"method": "r²SCAN+rVV10", "program": "dft", "energy_above_hull_meV_per_atom": 62, "band_gap_eV": 0.0, "magnetic_order": "none"}, "run_times": {"this_property": ["HSE06 single point with band energies (18 atoms, 45 k-points, bands at 10 k-points): 66 s on 32 vCPUs (Intel Xeon).", "HSE06 single point (18 atoms, 45 k-points): 58 s on 32 vCPUs (Intel Xeon).", "Together these used 66 vCPU-minutes."]}}